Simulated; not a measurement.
{"formula": "BaSb2B2O7", "space_group": "R32", "property": "point defect", "of": {"defect": "Sb vacancy"}, "method": {"name": "r²SCAN supercell at one k-point, searched from several starting structures in PBEsol, corrected for its size, and set against HSE06's band edges", "program": "VASP 6.6.1, with our DFT code for the band edges and the permittivity, and pydefect 0.10.1 for the correction"}, "notes": ["Charges from +3 to −3 were calculated, in a supercell of 72 atoms whose images lie 10.2 Å apart. There, at one mean-value k-point, away from Γ, VASP relaxed 36 defect structures with PBEsol, and then, with r²SCAN, the best at each charge that the defect held. A relaxation stops, often at its first step in the second functional, once it is predicted to gain under 4 meV more in the first or 8 meV in the second, and that gain is counted. One that runs out of steps may have up to 50 meV left. The size correction (after Kumagai and Oba) uses a static permittivity of 12.1 to 14.1 by axis.", "Only the nearest neighbours are listed, so longer bonds may be left out.", "The remaining notes are on the crystal's structure and ground state.", "The gap in r²SCAN is typically 20 to 30% too narrow, by our tests."], "caution": "Some of these results are doubtful; see the notes after them.", "values": {"stable_charges": null, "transition_levels": null, "formation_energy_with_fermi_level_at_valence_band_top_eV": null, "formation_energy_with_fermi_level_in_mid_gap_eV": null}, "structure": {"cell": {"a": 5.102, "c": 22.035}, "sites": [["Ba", "3a", 0, 0, 0], ["Sb", "6c", 0, 0, 0.209], ["B", "6c", 0, 0, 0.4337], ["O", "3b", 0, 0, 0.5], ["O", "18f", 0.0282, 0.5672, 0.0749]], "relaxed_in": "r²SCAN", "starting_structure": "a calculated one, made by putting other elements into a structure from the Materials Project or the Crystallography Open Database and relaxing it with the learned potential PET-OMat"}, "ground_state": {"method": "r²SCAN", "program": "our DFT code", "energy_above_hull_meV_per_atom": 8, "magnetic_order": "none"}, "notes_on_the_results": {"notes": ["The band edges are HSE06's, by our DFT code, 3.6 eV apart. Aligned by the mean electrostatic potential, HSE06's valence-band top lies 0.48 eV below r²SCAN's, and its conduction-band bottom 0.18 eV above r²SCAN's, whose gap is 2.93 eV with the supercell's settings. These values leave out spin–orbit coupling, which hardly changes the ground state's gap. Unless it is said below, a deep level stays put while those edges move, so its depth changes by that edge's shift.", "The defect's levels aren't settled, since at a charge of +1 and −1 the whole cell rearranged.", "The study goes on without counting those runs of the defect, so none of the numbers below is settled. As the Fermi level rises through the gap, the defect's charge goes from +3 to +2, then 0, then −1, then −3. (+3/+2) lies 0.48 eV above the valence-band top and 3.10 eV below the conduction-band bottom. (+2/0) lies 1.81 eV above the valence-band top and 1.78 eV below the conduction-band bottom. It takes more than one electron at once (negative U), and there the charge +1 lies 0.17 eV higher. (0/−1) lies 1.88 eV above the valence-band top and 1.71 eV below the conduction-band bottom. (−1/−3) lies 1.95 eV above the valence-band top and 1.64 eV below the conduction-band bottom. It takes more than one electron at once, but there the charge −2 lies 0.05 eV higher, so near that a negative U isn't shown.", "At a charge of −3, its 3 nearest O (at first 1.95 Å away) move by up to 0.2 Å outwards and 0.2 Å inwards. At a charge of −1, one O atom nearby moves 1.9 Å, and then has 1 O at 1.50 Å. At a charge of 0, with one unpaired electron and 94% of the atoms' spin on two O, one O atom nearby moves 1.4 Å, and then has 1 O at 1.33 Å, while one other O atom moves 1.1 Å. At a charge of +2, with one unpaired electron and 94% of the atoms' spin on two O, one O atom nearby moves 2.7 Å, and then has 1 Sb at 1.84 Å, while one other O atom moves 1.5 Å, and two O have formed a bond of 1.34 Å. At a charge of +3, one O atom nearby moves 2.7 Å, and then has 1 Sb at 1.84 Å and 1 Ba at 2.71 Å, while one other O atom moves 2.1 Å, and two O have formed a bond of 1.48 Å.", "Formation energy, not settled: 6.16 eV with the Fermi level in mid-gap (2.08 eV at the valence-band top and 1.20 eV at the conduction-band bottom), under the conditions of growth that favour the defect most, with a chemical potential, counted from the element at 0 K, of −0.03 eV for Sb, in equilibrium with solid Sb₂O₃ from the Materials Project, solid BaB₄O₇ from the Materials Project, solid BaSbO(BO₃) (structure by analogy) and solid BaSb₂O₆ from the Materials Project. Under the conditions that favour it least, it costs 0.03 eV more. These energies put the crystal 8 meV per atom above its competing phases of other formulas, which is within the functional's error, so it is taken as level with them, which narrows the chemical potentials' range or fixes them.", "At a charge of −1 the defect can capture a hole from the valence-band top, which frees 1.88 eV. Its luminescence isn't settled, since its levels aren't, so these numbers are only for information. The atoms then move, by 14.1 amu^½ Å in mass-weighted distance, and give 1.09 eV to phonons, so the emission peaks at 0.79 eV. Of that relaxation, 0.28 eV is the correction for the cell's size, mostly for the ions' polarisation beyond it. The motion and its forces are only those within the cell. By the forces that set off that motion, the phonons' mean energy is 46 meV, and so the Huang–Rhys factor is 24. That makes the band 0.53 eV wide at half its height in the cold, and 0.62 eV at 300 K. The two states' parabolas cross 0.14 eV up, which is the classical barrier to capture without light. Any error in HSE06's gap passes into these energies.", "At a charge of +3, +1, −1 and −3 at least one starting structure didn't settle, or rearranged the whole cell, and is left out. At a charge of −1 or above, the vacancy's holes can bond the anions around it in many ways. So further starting structures brought those anions together, or moved one towards the empty site. The most promising new structures, if any, were also relaxed in r²SCAN, and count where it finds them clearly lower. A still lower one isn't ruled out.", "These further numbers aren't settled. States at a charge of +1 and −1 aren't counted, since the whole cell rearranged. If they are counted, then by r²SCAN's own states, at +3, +2, +1, 0, −1, −2 and −3, (+2/−1) lies 1.33 eV above the valence-band top, (−1/−3) lies 0.88 eV below the conduction-band bottom and the uncounted state at a charge of +1 misses being stable by 0.42 eV. The formation energy in mid-gap is then 4.76 eV, under the conditions of growth that favour the defect most."], "on_the_method": {"known_error": "This sort of defect wasn't checked systematically, but donors' levels deeper than 0.1 eV were 0.4 eV from measured ones on average, and anion vacancies' 0.6 eV; formation energies were 0.5 eV off for Schottky and Frenkel pairs, nearly all in halides, and a like calculation of neutral oxygen vacancies was 0.8 eV off."}}, "run_times": {"this_property": ["Our DFT code, r²SCAN single point (12 atoms, 64 k-points): 6 s on 4 vCPUs (AMD EPYC).", "Our DFT code, HSE06 single point with band energies (12 atoms, 64 k-points, bands at 4 k-points): 79 s on 16 vCPUs (Intel Xeon).", "Our DFT code, r²SCAN single point with band energies (12 atoms, 108 k-points, bands at 4 k-points): 10 s on 4 vCPUs (Intel Xeon).", "Our DFT code, r²SCAN DFPT Γ-point phonons, permittivity and Born charges with their ground state (12 atoms, 64 k-points, further k-points of its own for the field's response): 96 s on 4 vCPUs (Intel Xeon Platinum 8175M).", "Our DFT code, r²SCAN DFPT Γ-point phonons with their ground state (12 atoms, 196 k-points): 26 s on 16 vCPUs (Intel Xeon).", "pydefect, finite-size charge corrections, 51 runs: 2 to 3 s each on 4 vCPUs, summing to 1.9 min.", "Its runs, timed or not, include those on the perfect crystal, and any on an element, but not those behind its hull of competing phases."]}}